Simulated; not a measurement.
{"formula": "Ba5Sm8Mn4O21", "space_group": "I4/m", "property": "effective masses", "method": {"name": "r²SCAN+U without spin–orbit coupling or phonons, as the bare bands' conductivity masses, averaged over each edge's carriers at 300 K", "program": "Our DFT code and BoltzTraP2 26.3.1"}, "notes": ["A carrier's mass is the harmonic mean over directions.", "The distance to the next band is the least at one k-point, among the states within 0.1 eV of the edge.", "The masses are averaged over magnetic domains.", "Real 4f levels, which are left out, can lie within the gap, and then take the place of a band edge.", "The moments are held in their order, which a real crystal may have lost at 300 K. Another order, even of nearly the same energy, can halve or double a heavy mass.", "These masses can depend strongly on the U, and with the same U two codes differed by a quarter in one of our tests. Real carriers in such a crystal may hop as small polarons, which are left out.", "The remaining notes are on the crystal's structure and ground state.", "Sm is calculated as trivalent, with its 4f electrons held in the core, so their moment and levels are left out. Its PAW file is pslibrary's, regenerated with an added f projector that was set by agreement with VASP.", "Sm's empty 4f level may really lie below the conduction band, and narrow the gap.", "In our tests on oxides of divalent Mn or Ni, the gap in r²SCAN with a U was mostly too narrow, by up to 1.8 eV.", "r²SCAN+U can choose the wrong magnetic order, or give one to a crystal that really has none."], "caution": "Some of these results are doubtful; see the notes after them.", "values": {"electron_mass_mₑ": 2.8, "electron_masses_by_direction_mₑ": {"in the ab plane": 7.3, "along c": 1.2}, "electron_density_of_states_mass_mₑ": 3.0, "effective_density_of_conduction_states_at_300_K_per_cm3": 1.3e+20, "distance_to_the_next_conduction_band_of_its_spin_eV": 0.3, "hole_mass_mₑ": 20, "hole_masses_by_direction_mₑ": {"in the ab plane": 26, "along c": 14}, "hole_density_of_states_mass_mₑ": 14, "effective_density_of_valence_states_at_300_K_per_cm3": 1.4e+21, "distance_to_the_next_valence_band_of_its_spin_eV": 0.0}, "structure": {"cell": {"a": 14.111, "c": 5.843}, "sites": [["Ba", "2a", 0, 0, 0], ["Ba", "8h", 0.1371, 0.4676, 0], ["Sm", "8h", 0.1687, 0.7529, 0], ["Sm", "8h", 0.3569, 0.5886, 0], ["Mn", "8h", 0.0402, 0.2514, 0], ["O", "2b", 0, 0, 0.5], ["O", "8h", 0.0341, 0.6245, 0], ["O", "16i", 0.047, 0.8213, 0.2487], ["O", "16i", 0.1477, 0.2594, 0.247]], "relaxed_in": "r²SCAN+U (U = 1.7 eV on Mn)", "starting_structure": "a measured one from the Crystallography Open Database"}, "ground_state": {"method": "r²SCAN+U", "program": "our DFT code", "energy_above_hull_meV_per_atom": 0, "magnetic_order_without_4f_moments": "antiferromagnetic"}, "notes_on_the_results": {"notes": ["The magnetic cell is twice as large as the crystal's primitive cell. That folds the bands, so the next band can be the same one, brought from another wavevector."], "on_the_method": {"known_error": "We have no test on magnets or on bands as narrow as its holes', whose masses depend strongly on the functional and the U, and whose real carriers often hop as small polarons."}}, "run_times": {"this_property": ["Our DFT code, r²SCAN+U single point with band energies, 11 runs (76 atoms, 48 k-points, spin-polarised): from 2.2 min (bands at 1 k-point) to 12 min (bands at 160 k-points) on 16 vCPUs (AMD EPYC), summing to 82 min.", "BoltzTraP2, band interpolation and Boltzmann transport (76 atoms, 16 bands, 541 irreducible k-points): 14 s on 4 vCPUs (AMD EPYC).", "Together these used 22 vCPU-hours."]}}